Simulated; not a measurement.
{"formula": "Sr4Zr4O11", "space_group": "Pm", "property": "magnetic ground state among collinear orders", "method": {"name": "r²SCAN", "program": "dft", "known_error": "On insulators without a U in our tests, it told rightly whether a magnet has a net moment or is an antiferromagnet in 124 of 135, missed measured ordered moments by 0.4 μB on average, and gave an order to 9 of 22 that really have none."}, "caution": "Some of these results are doubtful; see the notes after them.", "values": {"magnetic_order": "none", "kind_of_order_is_decided_in_this_method": true, "net_moment_μB_per_formula_unit": 0.0}, "structure": {"cell": {"a": 5.801, "b": 8.219, "c": 5.841, "beta": 90.1}, "sites": [["Sr", "1a", 0, 0, 0], ["Sr", "1a", 0.4911, 0, 0.5046], ["Sr", "1b", 0.4974, 0.5, 0.4575], ["Sr", "1b", 0.9775, 0.5, 0.9421], ["Zr", "2c", 0.495, 0.2492, 0.9752], ["Zr", "2c", 0.9938, 0.2507, 0.4729], ["O", "1a", 0.5715, 0, 0.9494], ["O", "1a", 0.9275, 0, 0.4507], ["O", "1b", 0.0623, 0.5, 0.4919], ["O", "2c", 0.2119, 0.2133, 0.7581], ["O", "2c", 0.2834, 0.2164, 0.2565], ["O", "2c", 0.7114, 0.2834, 0.6878], ["O", "2c", 0.7796, 0.2866, 0.1869]], "relaxed_in": "r²SCAN", "starting_structure": "a calculated one from the Open Quantum Materials Database"}, "ground_state": {"method": "r²SCAN", "program": "dft", "energy_above_hull_meV_per_atom": 57}, "notes_on_the_results": {"notes": ["No moments survive from a start with parallel spins.", "In r²SCAN, a gap as narrow as this crystal's is often half the real one, or less."]}}